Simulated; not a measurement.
{"formula": "Zn5Ga2", "space_group": "I4/mmm", "property": "optical response and colour of a metal", "method": {"name": "r²SCAN", "program": "dft", "known_error": "In our tests on 21 metals, its reflectance near 633 nm missed the measured one by 4 percentage points in the median, but by 19 to 28 in copper, TiN and AuAl₂, and in an earlier test by 38 in VN."}, "notes": ["The spectrum is that of independent particles, without local fields or spin–orbit coupling. The free electrons' damping isn't calculated, but taken as 0.1 eV. The transitions between bands are smeared by 0.1 eV, and their lifetimes, which would smooth peaks and dips, are left out.", "A reflectance is a flat surface's at normal incidence, and the colour is that of its mirror reflection in daylight. They and ε are means over polarisations. The film is free-standing and has that mean ε, and the sunlight is AM1.5G. The sphere is far smaller than the wavelength, and a value for a range is a mean over photon energy.", "The lowest plasmon is taken as the first energy at which ε₁ rises through zero with an ε₂ under 2, or under 5 if that zero is sharp. The strongest peak of energy loss can lie far higher. Over 8 eV ε₁ often grazes zero, so the plasmon can be many eV wide, and another zero could have counted. Its energy hasn't been tested against measurement."], "caution": "The crystal's structure or ground state is in some doubt; see the notes after the results.", "values": {"unscreened_plasma_energy_of_free_electrons_eV": 10.15, "least_unscreened_plasma_energy_over_polarisations_eV": 9.04, "polarisation_of_plasmon_and_onset": "across c", "lowest_plasmon_eV": 12.91, "interband_onset_eV": null, "reflectance_percent": {"450 nm": 87, "550 nm": 87, "633 nm": 88, "650 nm": 88}, "permittivity_at_633_nm": {"ε1": -42, "ε2": 23}, "interband_ε2": {"0.5 eV": 181, "0.75 eV": 121, "1 eV": 58, "1.25 eV": 32, "1.5 eV": 26, "2 eV": 21, "3 eV": 8.3, "5 eV": 1.3}, "plasmonic_quality_−ε1/ε2_at_633_nm": 1.8, "colour_CIELAB": {"L*": 95, "a*": 0, "b*": 0, "C*": 0}, "sunlight_absorbed_by_an_opaque_piece_percent": 10, "daylight_through_a_10_nm_film_percent": 10, "width_of_hyperbolic_range_eV": 0.0, "absorption_of_a_small_sphere_in_water_um2_per_um3": {"400 to 700 nm": 4.0, "700 to 1350 nm": 0.8}, "mean_interband_ε2_from_800_to_2500_nm": 76}, "structure": {"cell": {"a": 2.781, "c": 27.543}, "sites": [["Zn", "2a", 0, 0, 0], ["Zn", "4e", 0, 0, 0.1347], ["Zn", "4e", 0, 0, 0.4323], ["Ga", "4e", 0, 0, 0.2914]], "relaxed_in": "r²SCAN", "starting_structure": "a calculated one from the Alexandria database"}, "ground_state": {"method": "r²SCAN", "program": "dft", "energy_above_hull_meV_per_atom": 64, "magnetic_order": "none"}, "notes_on_the_results": {"notes": ["The free electrons' plasma energy is 10.15 eV (10.7 across c and 9.0 along c). The plasmon is given for light polarised across c, where the crystal conducts best. With the transitions between bands, the lowest plasmon lies at 12.91 eV, where that polarisation's ε₁ rises through zero and ε₂, with the free electrons' part, is 0.53.", "For light polarised across c, the ε₂ of the transitions between bands is already over 1 at 0.3 eV, the lowest energy that is looked at, so no onset is given. A clear window, in which it stays under 1 just above the plasmon, is looked for only where the plasmon lies under 5 eV.", "At 633 nm, depending on the polarisation, it reflects 89% across c and 84% along c, a contrast of 5 points.", "The absorption of a small sphere of it in water has no strong, clear peak between 0.5 and 5 eV, but rises to 37 μm² per μm³ by 5 eV. The sphere's plasmon needs ε₁ near −3.5 and a small ε₂.", "The remaining notes are on the crystal's structure and ground state.", "Learned potentials relaxed some other structures of this formula and put them higher, and DFT didn't calculate them, so one may still be lower."]}, "run_times": {"this_property": ["r²SCAN single point with independent-particle optics (7 atoms, 576 k-points, 79 bands, k·p interpolation between the k-points): 81 s on 4 vCPUs (AMD EPYC)."]}}